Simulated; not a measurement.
{"formula": "BiNbO4", "space_group": "Pnna", "property": "Seebeck coefficient against doping and temperature", "of": {"carriers": "holes"}, "method": {"name": "Boltzmann equation at a constant relaxation time, on r²SCAN's bands with spin–orbit coupling", "program": "The DFT code and BoltzTraP2 26.3.1", "known_error": "In our only tests with gaps over 1 eV in r²SCAN, on three oxides and TiCoSb, whose gaps reach 2.2 eV, it fell short of all 14 measured coefficients, typically by a third. Our checks add no k-points between the lines that a note describes, so a value can occasionally be off by several times what they show, above all where many bands cross near an edge, as in a supercell."}, "notes": ["Each mass is that of one parabolic band with as many holes and the same conductivity or Seebeck coefficient.", "The values without an axis are for grains of all orientations side by side.", "While one sign of carrier conducts, the coefficient depends on how the relaxation time changes with energy, and not on its length. The second set of values has scattering in proportion to the density of states, which in doped crystals missed measurements by more, nearly always falling short, and sometimes had the wrong sign.", "Doping only moves the Fermi level in the static crystal's bands, which is crude at 10²¹ per cm³. Phonon drag and polarons are left out, and whether the crystal can be so doped or so heated isn't calculated.", "The remaining notes are on the crystal's structure and ground state.", "With spin–orbit coupling a gap in r²SCAN is usually too narrow, so it needn't be nearer the real one than the gap without."], "caution": "Some of these results are doubtful; see the notes after them.", "values": {"net_doping_per_cm3": [1e+18, 1e+19, 1e+20, 1e+21], "seebeck_coefficient_microvolt_per_K": {"300 K": [701, 503, 308, 124], "600 K": [777, 578, 380, 185], "900 K": [812, 613, 415, 217]}, "seebeck_coefficient_with_scattering_by_density_of_states_microvolt_per_K": {"300 K": [652, 454, 266, 104], "600 K": [740, 542, 345, 153], "900 K": [775, 577, 379, 181]}, "seebeck_coefficient_by_axis_microvolt_per_K": {"a": {"300 K": [692, 494, 298, 120], "600 K": [768, 570, 372, 177], "900 K": [801, 603, 404, 206]}, "b": {"300 K": [702, 503, 306, null], "600 K": [null, null, null, null], "900 K": [null, null, null, null]}, "c": {"300 K": [724, 526, 333, 147], "600 K": [807, 608, 410, 212], "900 K": [837, 638, 440, 239]}}, "conductivity_over_relaxation_time_1e18_per_ohm_m_s": {"300 K": [0.008, 0.08, 0.8, 8.7], "600 K": [0.0085, 0.085, 0.86, 8.8], "900 K": [0.0082, 0.082, 0.82, 8.2]}, "conductivity_over_relaxation_time_by_axis_1e18_per_ohm_m_s": {"a": {"300 K": [0.011, 0.11, 1.1, 11], "600 K": [0.011, 0.11, 1.1, 11], "900 K": [0.01, 0.1, 1.0, 10]}, "b": {"300 K": [0.0083, 0.083, 0.84, null], "600 K": [null, null, null, null], "900 K": [null, null, null, null]}, "c": {"300 K": [0.0044, 0.044, 0.45, 5.8], "600 K": [0.0059, 0.06, 0.6, 6.7], "900 K": [0.0066, 0.066, 0.66, 6.9]}}, "fermi_level_below_the_valence_band_top_eV": {"300 K": [-0.14, -0.08, -0.02, 0.07], "600 K": [-0.33, -0.21, -0.09, 0.05], "900 K": [-0.55, -0.37, -0.19, 0.01]}, "conductivity_mass_in_electron_masses": {"300 K": [3.5, 3.5, 3.5, 3.2], "600 K": [3.3, 3.3, 3.3, 3.2], "900 K": [3.4, 3.4, 3.4, 3.5]}, "seebeck_mass_in_electron_masses": {"300 K": [5.0, 5.0, 5.0, 4.7], "600 K": [4.5, 4.5, 4.5, 4.2], "900 K": [3.9, 3.9, 3.9, 3.7]}, "highest_power_factor_over_relaxation_time_1e10_W_per_m_K2_s": {"300 K": 14, "600 K": 30, "900 K": 38}, "doping_at_that_power_factor_per_cm3": {"300 K": 8e+20, "600 K": 1e+21, "900 K": 1e+21}, "seebeck_coefficient_at_that_power_factor_microvolt_per_K": {"300 K": 138, "600 K": 185, "900 K": 217}, "gap_of_these_bands_eV": 3.24}, "structure": {"cell": {"a": 5.71, "b": 11.728, "c": 5.016}, "sites": [["Bi", "4c", 0.25, 0, 0.2183], ["Nb", "4d", 0.6511, 0.25, 0.25], ["O", "8e", 0.0826, 0.0985, 0.914], ["O", "8e", 0.1429, 0.6943, 0.0041]], "relaxed_in": "r²SCAN", "starting_structure": "a measured one from the Crystallography Open Database"}, "ground_state": {"method": "r²SCAN", "program": "dft", "energy_above_hull_meV_per_atom": 0, "magnetic_order": "none"}, "notes_on_the_results": {"notes": ["The bands have a gap of 3.24 eV, against a gap of 3.47 eV without spin–orbit coupling.", "Within 0.3 eV of their top, the valence bands have maxima at Γ (one valley), at the zone-boundary point k = (0, 0.5, 0) (one valley, 0.06 eV lower), at Γ (one valley, 0.19 eV lower) and at the zone-boundary point k = (0, 0.5, 0) (one valley, 0.23 eV lower). Here k is in the reciprocal axes of the conventional cell. Valleys with a barrier of under 15 meV between them count as one. Where two bands cross, the interpolation can make the crossing look like a valley.", "The sums count the calculated bands' states within 1.2 eV of the band edges, with BoltzTraP2's limit on the Fermi function's argument (fd._FD_XMAX) set to 60. For the second set, our script finds the mean squared velocity at each energy in bins of 0.005 meV, on up to eight randomly shifted k-meshes.", "BoltzTraP2 interpolated the bands from 630 k-points that symmetry leaves distinct, and misses further points near the edges by about 1 meV. The crystal's lattice planes lie up to 11.7 Å apart, so each k-point near a band edge was put on a line of 16 across the zone, at right angles to those planes. As a check, the sums were repeated with lines of half as many, and with a Fourier series that is smoother from one line to the next, each time with other random shifts. That changes the given tables of Seebeck coefficients and conductivities by 4% or less, with a coefficient's size taken as at least 86 μV/K and at most 500. Any that it changes by over 5%, or doesn't give, is null, as is an axis's coefficient wherever its conductivity is. So is any mass or power factor that rests on one, or itself changes by over 10%, or whose best doping isn't settled.", "The highest power factor is sought among the dopings of 10¹⁷ to 10²¹ per cm³ that give the coefficient the carriers' own sign, and leave the Fermi level within 0.5 eV of the gap. At 600 and 900 K it is still rising at one of those limits.", "The remaining notes are on the crystal's structure and ground state.", "Without spin–orbit coupling, a wide gap in r²SCAN of an oxide of Bi is typically within about 10% of the measured edge of absorption."]}, "run_times": {"this_property": ["r²SCAN+SOC single point with band energies, 5 runs (24 atoms, 24 k-points): from 42 s (bands at 33 k-points) to 5.0 min (bands at 159 k-points) on 16 vCPUs, summing to 15 min.", "BoltzTraP2, band interpolation and Boltzmann transport, 3 runs (24 atoms, 24 bands): from 31 s (350 irreducible k-points) to 43 s (630 irreducible k-points) on 4 vCPUs (AMD EPYC), summing to 1.9 min.", "BoltzTraP2, band interpolation and search for valleys (24 atoms, 24 bands, 158 irreducible k-points): 2 s on 4 vCPUs (AMD EPYC).", "Together these used 4.2 vCPU-hours."]}}